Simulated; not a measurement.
{"material": "Fm-3m Co(110) on P4₂/mnm RuO₂(100)", "family": "joints between two conductors", "design": {"substrate": "RuO2", "film": "Co Fm-3m", "fit": 1}, "method": "One abrupt interface between two stoichiometric slabs in vacuum, at 0 K, with the film strained to the substrate. Indices are on the axes of each space group's standard setting. Each crystal was relaxed beforehand in r²SCAN+rVV10 in VASP. The learned potential PET-MAD ranked its faces and endings, and with D3 chose the arrangement, and but for magnetic metals and some other magnets set the film's thinning and inner displacements and each slab's far face, which DFT holds as they are. r²SCAN+rVV10 in our DFT code (PAW, 480 eV, dipole correction) relaxed up to 6 Å on each side of the interface, and the same atoms of each slab alone, for up to three pairs of endings. The values are those of the pair with the highest work of separation less the cost of its two cuts, which is the potential's less what the bare slabs gain in DFT. RuO₂, which isn't taken to be a magnet, has no spin as a bare slab in those relaxations. Where that lowers it, the joined cell is also started from the lowest slab's spins, in both directions. Each cell's lowest state counts, and those single points give the energies and the levels.", "check_against_measurements": {"summary": "The works were compared with published values for 30 pairs. The 6 pairs of solid elements, whose values rest on estimated surface energies, were 0.27 J/m² off (root mean square), but the 24 of a metal on a carbide, nitride or boride, mostly measured as liquid drops and then raised by 28% (the median by which the solid metals' calculated surface energies exceed their liquids' measured surface tensions), were 1.3 J/m² too high on average, and their differences hardly beat predicting none (1.15 against 1.26 J/m²). The work functions of 41 faces, nearly all of elements, were 0.31 eV off, and 0.11 eV too low on average. Works between other compounds, and the distance, are unchecked. About a fifth of the library was added after this comparison: most of its magnets, ordered alloys and semimetals, every crystal of over 24 atoms, and those with Pr, Nd or a noble gas.", "properties": {"work of separation": {"bar": "missed, with an error in a change of 1.18 J/m², against a bar of 0.45 and 1.44 for predicting no change", "least_change_taken_as_resolved": "1.45 J/m²"}, "contact potential": {"bar": "missed, with an error in a change of 0.41 eV, against a bar of 0.30 and 0.82 for predicting no change", "least_change_taken_as_resolved": "0.45 eV"}}}, "warnings": ["Nothing tests how far the two crystals would react in time, or whether this interface could be grown. Other faces, endings or oxygen contents can give very different values."], "caution": "Some of these results are doubtful; see the notes after them.", "substrate": {"formula": "RuO2", "space_group": "P4_2/mnm", "lattice_lengths_A": [4.469, 4.469, 3.11], "face": "(100)", "cells_in_the_ending": 1, "outer_planes_before_relaxing": "O, Ru at 0.9 Å, O at 1.7 Å, O at 2.2 Å", "on_the_relaxed_bare_face": "each element's outermost atom lies at a depth of 0.0 Å for O and 1.0 Å for Ru", "bare_work_function_eV": null}, "film": {"formula": "Co", "space_group": "Fm-3m", "lattice_lengths_A": [3.502, 3.502, 3.502], "face": "(110)", "cells_in_the_ending": 1, "outer_planes_before_relaxing": "Co, Co at 1.2 Å, Co at 2.5 Å", "note": "The lattice lengths are the unstrained crystal's, and the bare levels the strained film's.", "bare_work_function_eV": 4.52}, "fit": "3 cells of Co(110) on 2 of RuO₂(100), with [1-1-2] along [010], in 27.8 Å² and 66 atoms; the film is strained by +4.2% and +2.5% in the plane and −3.7% along its normal", "values": {"work_of_separation_J_per_m2": 2.75, "shortest_distance_across_A": 1.89, "contact_potential_eV": null}, "standard_errors": {}, "definitions": {"work_of_separation_J_per_m2": "The energy to part the interface into two relaxed slabs, with the film still strained.", "shortest_distance_across_A": "The shortest distance between an atom of the substrate and one of the film.", "contact_potential_eV": "The film's work function less the substrate's, on the bare faces that join."}, "search": ["the learned potential PET-MAD, with D3's dispersion, relaxed 32 placings, and has a work of separation of 2.80 J/m² for this one", "RuO₂ ends, before relaxing and in one cell of its face, in O, Ru at 0.9 Å, O at 1.7 Å, O at 2.2 Å", "the potential has no spin, and was given Ni in place of Co", "in the search, ferromagnetic Co kept its bulk's structure throughout"], "other_endings": [], "bonding": "shortest distance across 1.89 Å (Co–O, the film's atom first); contacts within 1.17 times their covalent radii and 0.7 Å of both atoms' shortest: Co–O 14.4 per nm² at 1.89–2.21 Å, Co–Ru 10.8 per nm² at 2.44–3.16 Å", "structure": {"cell_A": [[0.0, 4.469, 0.0], [-6.22, 0.0, 0.0], [0.0, 0.0, 38.4]], "symbols": "O Ru O O Ru O O Ru O O Ru O O Ru O O Ru O O Ru O O Ru O O Ru O O Ru O O Ru O O Ru O Co Co Co Co Co Co Co Co Co Co Co Co Co Co Co Co Co Co Co Co Co Co Co Co Co Co Co Co Co Co", "substrate_atoms": 36, "positions_from_the_learned_potential_A": [[-3.11, 1.59, 6.76], [-1.56, 2.16, 7.69], [-3.11, 3.13, 8.53], [-1.55, 0.87, 9.06], [-3.11, 0.01, 9.93], [-1.55, 3.6, 10.8], [-3.11, 1.37, 11.31], [-1.56, 2.23, 12.17], [-3.11, 3.1, 13.04], [-1.56, 0.87, 13.54], [-3.11, 0.01, 14.4], [-1.55, 3.61, 15.25], [-3.11, 1.36, 15.79], [-1.55, 2.26, 16.64], [-3.11, 3.13, 17.48], [-1.58, 0.92, 18.07], [-3.12, 4.47, 18.81], [-1.31, 3.2, 19.82], [-0.0, 1.59, 6.76], [-4.67, 2.16, 7.69], [-6.22, 3.13, 8.53], [-4.67, 0.87, 9.06], [-6.22, 0.01, 9.93], [-4.66, 3.6, 10.8], [-6.22, 1.37, 11.31], [-4.67, 2.23, 12.17], [0.0, 3.1, 13.04], [-4.67, 0.87, 13.54], [-6.22, 0.0, 14.4], [-4.67, 3.6, 15.26], [-6.22, 1.37, 15.79], [-4.67, 2.26, 16.65], [-0.0, 3.16, 17.46], [-4.69, 0.94, 18.11], [-0.04, 4.46, 18.92], [-4.68, 3.52, 19.69], [-2.75, 1.1, 31.64], [-2.75, 3.34, 30.45], [-2.75, 1.1, 29.26], [-2.75, 3.34, 28.06], [-2.75, 1.1, 26.87], [-2.75, 3.34, 25.68], [-2.75, 1.1, 24.49], [-2.75, 3.34, 23.29], [-2.75, 1.1, 22.1], [-2.75, 3.34, 20.91], [-4.82, 2.59, 31.64], [-4.82, 0.36, 30.45], [-4.82, 2.59, 29.26], [-4.82, 0.36, 28.06], [-4.82, 2.59, 26.87], [-4.82, 0.36, 25.68], [-4.82, 2.59, 24.49], [-4.82, 0.36, 23.29], [-4.82, 2.59, 22.1], [-4.82, 0.36, 20.91], [-0.67, 4.08, 31.64], [-0.67, 1.85, 30.45], [-0.67, 4.08, 29.26], [-0.67, 1.85, 28.06], [-0.67, 4.08, 26.87], [-0.67, 1.85, 25.68], [-0.67, 4.08, 24.49], [-0.67, 1.85, 23.29], [-0.67, 4.08, 22.1], [-0.67, 1.85, 20.91]], "relaxed_positions_A": [[-3.11, 1.59, 6.76], [-1.56, 2.16, 7.69], [-3.11, 3.13, 8.53], [-1.55, 0.87, 9.06], [-3.11, 0.01, 9.93], [-1.55, 3.6, 10.8], [-3.11, 1.37, 11.31], [-1.56, 2.23, 12.17], [-3.11, 3.1, 13.04], [-1.56, 0.87, 13.54], [-3.11, -0.02, 14.41], [-1.56, 3.57, 15.28], [-3.11, 1.32, 15.8], [-1.55, 2.22, 16.66], [-3.13, 3.1, 17.49], [-1.56, 0.89, 18.09], [-3.09, 4.42, 18.86], [-1.5, 3.2, 19.66], [-0.0, 1.59, 6.76], [-4.67, 2.16, 7.69], [-6.22, 3.13, 8.53], [-4.67, 0.87, 9.06], [-6.22, 0.01, 9.93], [-4.66, 3.6, 10.8], [-6.22, 1.37, 11.31], [-4.67, 2.23, 12.17], [0.0, 3.1, 13.04], [-4.67, 0.87, 13.54], [-6.22, -0.02, 14.41], [-4.67, 3.56, 15.28], [-6.22, 1.32, 15.8], [-4.68, 2.21, 16.67], [0.0, 3.11, 17.49], [-4.66, 0.91, 18.14], [-0.01, 4.42, 18.94], [-4.67, 3.39, 19.83], [-2.73, 1.14, 31.68], [-2.73, 3.37, 30.49], [-2.73, 1.14, 29.3], [-2.73, 3.37, 28.1], [-2.73, 1.14, 26.91], [-2.73, 3.38, 25.71], [-2.74, 1.15, 24.47], [-2.74, 3.39, 23.33], [-2.74, 1.16, 22.06], [-2.73, 3.44, 21.07], [-4.8, 2.63, 31.68], [-4.8, 0.39, 30.49], [-4.8, 2.63, 29.3], [-4.8, 0.39, 28.1], [-4.8, 2.63, 26.91], [-4.8, 0.4, 25.68], [-4.82, 2.64, 24.45], [-4.81, 0.41, 23.26], [-4.86, 2.66, 21.91], [-4.8, 0.47, 20.92], [-0.66, 4.12, 31.68], [-0.66, 1.88, 30.49], [-0.66, 4.12, 29.3], [-0.66, 1.88, 28.1], [-0.66, 4.12, 26.91], [-0.66, 1.89, 25.66], [-0.66, 4.13, 24.45], [-0.65, 1.93, 23.2], [-0.69, 4.22, 22.02], [-0.7, 1.84, 20.77]], "largest_force_eV_per_A": 0.069}, "spins_of_the_non_magnet": ["from the spins that it had in the joined cell, RuO₂'s bare slab keeps up to 1.2 µB on Ru, by Hirshfeld's partition, and 0.2 µB in all, and lies 0.24 J/m² below its state with no spin", "from that slab's spins, the joined cell gains next to nothing"], "notes_on_the_results": {"warnings": ["The atoms weren't relaxed again with those spins, and only a few collinear starts were tried. r²SCAN often favours magnetism too much, and the real crystal may have none.", "These values can't be compared with those of a calculation that gives RuO₂ no spin.", "The comparison with measurements was made on an earlier build than these single points, and wasn't repeated on theirs."], "why_null": "Values of bare_work_function_eV and contact_potential_eV that aren't known to be sound are left out."}, "run_times": ["structure search with the learned potential PET-MAD and D3 (66 atoms): 128 s on 16 vCPUs (AMD EPYC).", "r²SCAN+rVV10 relaxation of a slab in our DFT code, 3 runs (30 to 66 atoms): 36 to 2,356 s each on 16 vCPUs (AMD EPYC).", "r²SCAN+rVV10 single point of a slab in our DFT code, 3 runs (30 to 66 atoms): 28 to 970 s each on 16 vCPUs (AMD EPYC).", "r²SCAN+rVV10 single point of a slab in our DFT code (36 atoms): 98 s on 8 vCPUs (Intel Xeon).", "r²SCAN+rVV10 single point of a slab, with spin, in our DFT code, 5 runs (36 to 66 atoms): 53 to 2,313 s each on 16 vCPUs (AMD EPYC, Intel Xeon).", "r²SCAN+rVV10 single point of a slab, with spin, in our DFT code (30 atoms): 1,490 s on 8 vCPUs (Intel Xeon)."]}